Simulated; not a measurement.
{"formula": "GaP", "space_group": "F-43m", "property": "point defect", "of": {"defect": "Si on Ga's site"}, "method": {"name": "r²SCAN supercell at one k-point, searched from several starting structures in PBEsol, corrected for its size, and set against HSE06's band edges", "program": "VASP 6.6.1, with our DFT code for the band edges and the permittivity, and pydefect 0.10.1 for the correction", "known_error": "Twenty donors' levels were 0.15 eV from measured ones on average, but the seven deeper than 0.1 eV were 0.4 off and the worst 1.4; formation energies were 0.5 eV off for Schottky and Frenkel pairs, nearly all in halides, and a like calculation of neutral oxygen vacancies was 0.8 eV off."}, "notes": ["Charges from +1 to −1 were calculated, in a supercell of 54 atoms whose images lie 11.6 Å apart. There, at one mean-value k-point, away from Γ, VASP relaxed nine defect structures with PBEsol, and then, with r²SCAN, the best at each charge that the defect held. A relaxation stops, often at its first step in the second functional, once it is predicted to gain under 4 meV more in the first or 8 meV in the second, and that gain is counted. One that runs out of steps may have up to 50 meV left. The size correction (after Kumagai and Oba) uses a static permittivity of 11.4.", "Only the nearest neighbours are listed, so longer bonds may be left out.", "The remaining notes are on the crystal's structure and ground state.", "The gap in r²SCAN is typically 20 to 30% too narrow, by our tests."], "caution": "Some of these results are doubtful; see the notes after them.", "values": {"host_band_gap_eV": 2.27, "stable_charges": [1, 0], "transition_levels": [{"charges": "+1/0", "above_valence_band_eV": 2.01, "below_conduction_band_eV": 0.25}], "formation_energy_with_fermi_level_at_valence_band_top_eV": {"+1": -0.83, "0": 1.19, "-1": 3.68}, "formation_energy_with_fermi_level_in_mid_gap_eV": 0.31, "growth_for_these_energies": {"favours_the_defect": "most", "chemical_potentials_from_elements_at_0_K_eV": {"Si": -0.25, "Ga": -0.94}, "in_equilibrium_with": ["solid SiP from the Materials Project"]}, "unpaired_electrons": {"+1": 0, "0": 1}, "capture_of_a_carrier": {"charge_before": 0, "captures": "hole", "zero_phonon_line_eV": 2.01, "relaxation_energy_eV": 0.17, "mean_phonon_energy_meV": 37, "huang_rhys_factor": 4.5, "classical_barrier_to_nonradiative_capture_eV": 5.03, "emission_peak_if_radiative_eV": 1.84, "emission_width_at_300_K_eV": 0.24}}, "measured": ["Measured on GaP (zincblende, F-43m): defect level below the conduction band 82.1 meV (for Si, donor).", "Measured on GaP (zincblende, F-43m): defect level below the conduction band 0.085 eV (for Si, donor, Ga site).", "Measured on GaP (F-43m): defect level below the conduction band 85.1 meV (for Si, donor, Ga site, optical ionization)."], "structure": {"cell": {"a": 5.452}, "sites": [["Ga", "4a", 0, 0, 0], ["P", "4c", 0.25, 0.25, 0.25]], "relaxed_in": "r²SCAN", "starting_structure": "a measured one from the Crystallography Open Database"}, "ground_state": {"method": "r²SCAN", "program": "our DFT code", "energy_above_hull_meV_per_atom": 0, "magnetic_order": "none"}, "notes_on_the_results": {"notes": ["Aligned by the mean electrostatic potential, HSE06's valence-band top lies 0.25 eV below r²SCAN's, and its conduction-band bottom 0.16 eV above r²SCAN's, whose gap is 1.85 eV with the supercell's settings. Unless it is said below, a deep level stays put while those edges move, so its depth changes by that edge's shift.", "With r²SCAN, VASP also ran the states that are stable or nearly so in a larger supercell, of 128 atoms whose images lie 15.4 Å apart, but at a charge of −1, a carrier that was held in the first cell didn't stay localised there. So they all keep the first cell's energies, of which that state's is less sure than usual.", "No negative state was found to be stable in the gap (though the crossing (0/−1) lies only 0.23 eV inside the conduction band).", "At a charge of +1, it has 4 P at 2.29 Å, where Ga had 4 P at 2.36 Å. At a charge of 0, with one unpaired electron and 77% of the atoms' spin on one Si, two Ga and two P, it has 4 P at 2.28 to 2.31 Å, where Ga had 4 P at 2.36 Å.", "At a charge of 0 the defect can capture a hole from the valence-band top, which frees 2.01 eV. The atoms then move, by 1.4 amu^½ Å in mass-weighted distance, and give 0.17 eV to phonons, so the emission peaks at 1.84 eV. Of that relaxation, 0.04 eV is the correction for the cell's size, mostly for the ions' polarisation beyond it. The motion and its forces are only those within the cell. By the forces that set off that motion, the phonons' mean energy is 37 meV, and so the Huang–Rhys factor is 4.5. That makes the band 0.19 eV wide at half its height in the cold, and 0.24 eV at 300 K. The two states' parabolas cross 5.0 eV up, which is the classical barrier to capture without light. Any error in HSE06's gap passes into these energies. Stiff modes rule the phonons' mean energy, so the Huang–Rhys factor is a lower bound. In our tests in GaN, this method's emission peaks were 0.15 to 0.9 eV too low.", "These further numbers aren't settled. At a charge of 0 the search for a trapped electron found one that is bound by 0.30 eV, but only 20% of it lies on its leading atom. The distortion that traps the electron costs 0.24 eV, so that its light would peak at 1.73 eV.", "With the Fermi level less than 0.83 eV above the valence-band top its energy is below zero, so it would form until it had pushed the Fermi level back."]}, "run_times": {"this_property": ["Our DFT code, r²SCAN single point (2 atoms, 6×6×6 k-mesh): 5 s on 4 vCPUs (Intel Xeon).", "Our DFT code, HSE06 single point with band energies (2 atoms, 6×6×6 k-mesh, bands at 2 k-points): 8 s on 16 vCPUs (AMD EPYC).", "Our DFT code, r²SCAN single point with band energies (2 atoms, 432 k-points, bands at 4 k-points): 2 s on 4 vCPUs (AMD EPYC 9R45).", "Our DFT code, r²SCAN DFPT Γ-point phonons, permittivity and Born charges with their ground state (2 atoms, 7×7×7 k-mesh, 12×12×12 k-mesh for the density and further k-points of its own for the field's response): 9 s on 4 vCPUs (Intel Xeon 6975P-C).", "pydefect, finite-size charge corrections, 16 runs: 2 to 3 s each on 4 vCPUs, summing to 35 s.", "Its runs, timed or not, include those on the perfect crystal, and any on an element, but not those behind its hull of competing phases."]}}